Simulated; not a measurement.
{"formula": "Co2(SeO3)F2", "space_group": "Pnma", "property": "electronic permittivity and Born charges", "method": {"name": "HSE06 perturbation theory, with the ions held, on the structure from r²SCAN+U (U = 2.3 eV on Co), in its magnetic order", "program": "dft", "known_error": "In our tests of HSE06 on 15 magnetic insulators, beside four in which it gave no value or didn't finish, the electronic permittivity was typically 6% from the measured one, and no crystal's mean error was much over 10%, except in two compounds of Eu, whose values were 20 and 51% too high."}, "notes": ["The indices and the reflectance, at normal incidence, hold well below the gap and above the vibrations, and the polarisability is by Clausius and Mossotti's relation. A single permittivity is a mean over directions, and the single index and the reflectance follow from the mean electronic permittivity. The principal indices are listed lowest first, and the birefringence is their spread.", "Tensors have x along a and y in the plane of a and b, and a Born tensor is that of the atom at its site's listed position, with a row for each direction of the field. An element's sites are numbered in the structure's order.", "The structure's stability wasn't tested in HSE06.", "The remaining notes are on the crystal's structure and ground state.", "In our tests on oxides, the gap in r²SCAN with a U missed measured ones by 0.5 eV on average, and was about as often too wide as too narrow.", "r²SCAN+U can choose the wrong magnetic order, or give one to a crystal that really has none."], "values": {"electronic_permittivity": 3.17, "refractive_index": 1.78, "principal_refractive_indices": [1.715, 1.784, 1.843], "birefringence": 0.128, "reflectance_below_the_gap": 0.079, "electronic_polarisability_Å3_per_formula_unit": 9.77, "electronic_permittivity_tensor": [[3.18, 0, 0], [0, 3.4, 0], [0, 0, 2.94]], "born_charges_e": [{"site": "Co", "mean": 2.33, "tensor": [[2.27, 0.28, 0.08], [0.09, 2.44, -0.03], [-0.12, 0.21, 2.27]]}, {"site": "Se", "mean": 2.77, "tensor": [[3.1, 0, 0.52], [0, 3.21, 0], [0.52, 0, 1.98]]}, {"site": "O1", "mean": -1.6, "tensor": [[-1.67, 0, -1.2], [0, -1.46, 0], [-0.48, 0, -1.68]]}, {"site": "O2", "mean": -1.66, "tensor": [[-1.52, -0.54, -0.44], [-0.82, -2.32, -0.47], [-0.01, 0.11, -1.15]]}, {"site": "F", "mean": -1.24, "tensor": [[-1.46, 0.06, -0.06], [0, -0.99, -0.2], [-0.07, -0.17, -1.27]]}]}, "structure": {"cell": {"a": 7.299, "b": 10, "c": 5.337}, "sites": [["Co", "8d", 0.0927, 0.0651, 0.2469], ["Se", "4c", 0.3162, 0.25, 0.6476], ["O", "4c", 0.164, 0.25, 0.3964], ["O", "8d", 0.0423, 0.6204, 0.0742], ["F", "8d", 0.1584, 0.5456, 0.5739]], "relaxed_in": "r²SCAN+U (U = 2.3 eV on Co)", "starting_structure": "a measured one from the Crystallography Open Database"}, "ground_state": {"method": "r²SCAN+U", "program": "dft", "energy_above_hull_meV_per_atom": 0, "magnetic_order": "antiferromagnetic"}, "run_times": {"this_property": ["HSE06 single point (32 atoms, 8 k-points, spin-polarised): 6.7 min on 16 vCPUs (AMD EPYC).", "HSE06 DFPT permittivity and Born charges with their ground state (32 atoms, 8 k-points, spin-polarised): 35 min on 32 vCPUs (AMD EPYC).", "Together these used 20 vCPU-hours."]}}